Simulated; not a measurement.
{"formula": "YAg(CO3)2", "space_group": "C2/c", "property": "Seebeck coefficient against doping and temperature", "of": {"carriers": "electrons"}, "method": {"name": "Boltzmann equation at a constant relaxation time, on HSE06's bands with spin–orbit coupling, as our own script fitted them to its levels and r²SCAN's", "program": "The DFT code and BoltzTraP2 26.3.1", "known_error": "In our only tests with gaps over 1 eV in r²SCAN, on three oxides and TiCoSb, whose gaps reach 2.2 eV, it fell short of all 14 measured coefficients, typically by a third."}, "notes": ["BoltzTraP2 interpolated the bands from 116 k-points that symmetry leaves distinct, and misses further points near the edges by about 1 meV.", "Each mass is that of one parabolic band with as many electrons and the same conductivity or Seebeck coefficient.", "The values without an axis are for grains of all orientations side by side. In so low a symmetry the axes are the conductivity's principal ones, which are found anew at each doping and temperature.", "While one sign of carrier conducts, the coefficient depends on how the relaxation time changes with energy, and not on its length. The second set of values has scattering in proportion to the density of states, which in doped crystals missed measurements by more, nearly always falling short, and sometimes had the wrong sign.", "The highest power factor is sought among the dopings of 10¹⁷ to 10²¹ per cm³ that give the coefficient the carriers' own sign, and leave the Fermi level within 0.5 eV of the gap.", "Doping only moves the Fermi level in the static crystal's bands, which is crude at 10²¹ per cm³. Phonon drag and polarons are left out, and whether the crystal can be so doped or so heated isn't calculated.", "The remaining notes are on the crystal's structure and ground state.", "r²SCAN puts Cu's and Ag's filled d levels too high, so such a compound's gap is typically 0.8 to 1.5 eV too narrow, and can close."], "structure": {"cell": {"a": 9.583, "b": 8.234, "c": 7.195, "beta": 119.97}, "sites": [["Ag", "4e", 0, 0.0704, 0.25], ["Y", "4e", 0, 0.5873, 0.25], ["C", "8f", 0.239, 0.3642, 0.2792], ["O", "8f", 0.0932, 0.3753, 0.1169], ["O", "8f", 0.1537, 0.2151, 0.7327], ["O", "8f", 0.2364, 0.0565, 0.5526]], "relaxed_in": "r²SCAN", "starting_structure": "a calculated one from the Alexandria database"}, "values": {"net_doping_per_cm3": [1e+18, 1e+19, 1e+20, 1e+21], "seebeck_coefficient_microvolt_per_K": {"300 K": [-468, -273, -106, -27], "600 K": [-559, -362, -176, -52], "900 K": [-612, -414, -223, -72]}, "seebeck_coefficient_with_scattering_by_density_of_states_microvolt_per_K": {"300 K": [-417, -226, -73, -12], "600 K": [-508, -312, -132, -22], "900 K": [-559, -362, -174, -33]}, "seebeck_coefficient_by_axis_microvolt_per_K": {"best conducting": {"300 K": [-467, -272, -105, -26], "600 K": [-557, -360, -174, -50], "900 K": [-610, -413, -221, -71]}, "second": {"300 K": [-468, -274, -106, -26], "600 K": [-559, -362, -176, -49], "900 K": [-612, -414, -223, -69]}, "third": {"300 K": [-469, -274, -107, -29], "600 K": [-560, -363, -178, -56], "900 K": [-615, -418, -226, -79]}}, "conductivity_over_relaxation_time_1e18_per_ohm_m_s": {"300 K": [0.034, 0.34, 3.3, 27], "600 K": [0.033, 0.33, 3.2, 27], "900 K": [0.031, 0.31, 3.1, 26]}, "conductivity_over_relaxation_time_by_axis_1e18_per_ohm_m_s": {"best conducting": {"300 K": [0.044, 0.44, 4.3, 34], "600 K": [0.042, 0.42, 4.1, 33], "900 K": [0.04, 0.4, 3.9, 32]}, "second": {"300 K": [0.032, 0.32, 3.1, 26], "600 K": [0.031, 0.31, 3.0, 25], "900 K": [0.03, 0.3, 2.9, 24]}, "third": {"300 K": [0.026, 0.26, 2.6, 22], "600 K": [0.025, 0.25, 2.5, 22], "900 K": [0.024, 0.24, 2.4, 21]}}, "fermi_level_above_the_conduction_band_bottom_eV": {"300 K": [-0.08, -0.01, 0.09, 0.4], "600 K": [-0.21, -0.08, 0.06, 0.39], "900 K": [-0.36, -0.18, 0.02, 0.37]}, "conductivity_mass_in_electron_masses": {"300 K": [0.82, 0.82, 0.85, 1.0], "600 K": [0.86, 0.86, 0.88, 1.0], "900 K": [0.9, 0.9, 0.92, 1.1]}, "seebeck_mass_in_electron_masses": {"300 K": [0.82, 0.82, 0.83, 0.89], "600 K": [0.83, 0.83, 0.84, 0.87], "900 K": [0.84, 0.84, 0.84, 0.83]}, "highest_power_factor_over_relaxation_time_1e10_W_per_m_K2_s": {"300 K": 3.8, "600 K": 10, "900 K": 18}, "doping_at_that_power_factor_per_cm3": {"300 K": 7e+19, "600 K": 2e+20, "900 K": 3e+20}, "seebeck_coefficient_at_that_power_factor_microvolt_per_K": {"300 K": -129, "600 K": -136, "900 K": -141}, "gap_of_these_bands_eV": 4.92}, "ground_state": {"method": "r²SCAN", "program": "dft", "energy_above_hull_meV_per_atom": 9, "magnetic_order": "none"}, "notes_on_the_results": {"notes": ["The bands are r²SCAN's, corrected by a fit to HSE06's own levels at 38 k-points. Near the edges the fit misses a point that is left out of it by about 1 meV, on average.", "The bands have a gap of 4.92 eV, against a gap of 3.60 eV in r²SCAN with spin–orbit coupling.", "Within 0.3 eV of their bottom, the conduction bands have minima at Γ (one valley)."]}, "run_times": {"this_property": ["r²SCAN+SOC single point with band energies, 5 runs (20 atoms, 36 k-points): from 9 s (bands at 6 k-points) to 40 s (bands at 74 k-points) on 16 vCPUs (AMD EPYC), summing to 1.7 min.", "Gaussian-process model of a hybrid's correction to the bands, 3 runs: 1 to 2 s each on 4 vCPUs (AMD EPYC), summing to 4 s.", "HSE06+SOC single point with band energies, 2 runs (20 atoms, 18 k-points, light settings): 82 s (bands at 12 k-points) and 2.1 min (bands at 18 k-points) on 16 vCPUs (AMD EPYC).", "BoltzTraP2, band interpolation and Boltzmann transport (20 atoms, 9 bands, 116 irreducible k-points): 5 s on 4 vCPUs (AMD EPYC).", "BoltzTraP2, band interpolation and search for valleys (20 atoms, 9 bands, 116 irreducible k-points): 3 s on 4 vCPUs (AMD EPYC).", "Together these used 83 vCPU-minutes."]}}